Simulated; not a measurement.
{"material": "amorphous Zn₇₇W₁₄Ga₉ oxide", "nominal_atomic_percent": {"Ga": 3.87, "O": 56.99, "W": 6.02, "Zn": 33.12}, "how_its_cells_were_made": "The learned potential PET-MAD-S 1.6 cooled 6 melts of about 100 atoms (starting temperature 2100 to 2700 K) at 47 to 59 K/ps, with its pressure corrected to DFT's, to 45% of their starting temperature, and then to 300 K in a few ps. VASP, in r²SCAN+rVV10 without spin, then relaxed each glass's atoms and volume at 0 K. Springs kept the hot anions from pairing. So fast a quench leaves more disorder than a real glass has, and the composition may really crystallise or unmix.", "cell": "Number 1 of 6. One cell's values scatter about the glass's.", "atoms_in_the_cell": {"Ga": 4, "O": 57, "W": 6, "Zn": 33}, "structure": {"method": "A learned potential's quench, last relaxed in r²SCAN+rVV10 by our DFT code.", "cubic_cell_side_angstrom": 10.683, "positions_angstrom": {"Ga": [[1.27, 3.84, 4.96], [9.46, 9.76, 4.19], [2.44, 5.96, 0.96], [8.6, 0.48, 7.94]], "O": [[0.3, 2.63, 6.19], [1.76, 4.41, 3.09], [10.26, 6.55, 7.27], [7.57, 2.64, 4.25], [2.13, 7.92, 7.56], [10.49, 9.22, 2.68], [4.56, 0.56, 2.81], [7.67, 7.44, 8.31], [1.73, 2.18, 9.7], [4.06, 4.36, 9.89], [9.65, 1.77, 8.97], [1.62, 4.5, 0.25], [2.24, 5.17, 5.78], [2.57, 7.01, 10.0], [9.29, 6.44, 2.26], [1.32, 7.07, 1.92], [5.04, 7.63, 10.09], [9.09, 8.54, 5.49], [6.53, 7.42, 3.07], [10.37, 7.71, 10.13], [9.53, 4.58, 9.44], [10.09, 10.01, 7.8], [10.15, 0.81, 4.28], [4.64, 3.11, 2.06], [7.09, 5.69, 0.26], [4.16, 1.32, 10.66], [1.04, 7.56, 4.48], [6.58, 4.9, 8.27], [2.51, 0.06, 6.52], [5.67, 3.25, 6.35], [4.36, 9.16, 8.18], [7.69, 8.14, 0.89], [1.33, 4.71, 8.36], [7.61, 10.08, 3.84], [3.33, 3.1, 7.61], [2.58, 9.26, 1.37], [2.54, 2.38, 4.78], [6.87, 2.29, 9.02], [6.99, 1.85, 1.25], [9.79, 2.76, 1.61], [3.53, 8.07, 3.57], [7.17, 4.78, 2.68], [5.84, 10.16, 0.87], [5.09, 0.59, 5.63], [4.4, 6.26, 7.6], [4.1, 5.95, 1.68], [10.27, 4.71, 4.57], [9.42, 10.66, 0.65], [5.54, 8.07, 5.75], [1.57, 1.42, 1.81], [1.91, 10.2, 3.94], [8.62, 3.84, 6.92], [1.57, 10.09, 9.66], [7.52, 10.23, 9.07], [7.39, 6.01, 5.48], [4.8, 5.07, 4.55], [7.87, 1.42, 6.59]], "W": [[5.16, 1.53, 1.44], [7.57, 6.38, 1.92], [6.99, 3.27, 7.58], [3.66, 7.58, 8.55], [2.56, 3.66, 9.18], [1.87, 8.57, 3.2]], "Zn": [[3.72, 4.52, 3.06], [9.6, 8.64, 0.98], [6.37, 6.67, 7.03], [1.04, 3.3, 1.66], [10.43, 0.75, 2.19], [3.97, 4.59, 6.3], [9.2, 5.59, 5.93], [9.23, 2.38, 5.3], [4.46, 9.64, 6.22], [1.35, 8.45, 0.02], [7.61, 0.49, 0.01], [6.86, 8.53, 9.72], [10.37, 3.38, 7.89], [1.44, 9.85, 7.74], [2.8, 1.19, 3.31], [6.76, 0.93, 4.91], [4.88, 6.95, 4.28], [0.13, 6.1, 9.2], [1.22, 6.67, 6.27], [9.43, 3.0, 10.47], [6.63, 4.37, 4.63], [6.87, 9.41, 2.27], [1.12, 0.93, 5.48], [7.32, 8.09, 4.97], [3.71, 1.68, 6.3], [8.13, 3.01, 2.48], [0.31, 5.91, 3.25], [2.35, 0.64, 0.22], [5.16, 5.65, 0.07], [10.49, 0.15, 9.73], [9.32, 8.24, 7.48], [4.36, 8.92, 0.77], [8.1, 5.8, 9.22]]}}, "density": {"method": "The volume that VASP's r²SCAN+rVV10 gave after the learned potential's quench.", "known_error": "It was 4% from the measured density (root mean square) in 45 oxide glasses and dense films.", "g_per_cm3": 6.06}, "thermal_conductivity": {"method": "Calculated by the harmonic theory of Allen and Feldman, in r²SCAN+rVV10 without spin, by our plane-wave PAW DFT code. That relaxed the cell's atoms again at its volume, to 0.003 eV/Å, and found its force constants by perturbation theory, at 500 eV and Γ. They were interpolated to 4×4×4 wavevectors, with the long-ranged forces of the Born charges. A mode's diffusivity sums its couplings to the others by the heat flux, and we gave that sum's delta function a Gaussian's standard deviation of 0.92 meV, which is four spacings of the lower half of the modes. The modes have Bose–Einstein statistics, and the structure is frozen at every temperature. Anharmonicity, the long free paths of sound waves, any electrons' heat and a film's interfaces are left out.", "known_error": "It usually reads low, and it failed its check on films. For about 55 bulk oxide glasses at room temperature, it gave a median 0.8 of the measured value, and 0.65 to 1.1 for eight in ten. About a quarter of those were measured as diffusivities, which we multiplied by our own heat capacities. For 19 oxide and nitride films the median was 0.8 too, but that range was 0.5 to 1.6, and it predicted the changes between one laboratory's films no better than assuming none. In–Zn and In–Ga–Zn oxides read 0.45 to 0.75, and no oxide of Hf or Zr could be checked. Other temperatures are nearly unchecked, and the cold values can be much lower still, as Si₃N₄'s was at 100 K.", "at_300_k_w_per_m_k": 0.722, "along_x_y_and_z_at_300_k_w_per_m_k": [0.731, 0.723, 0.713], "by_temperature_w_per_m_k": {"100 K": 0.435, "150 K": 0.556, "200 K": 0.634, "250 K": 0.686, "300 K": 0.722, "400 K": 0.767, "500 K": 0.791, "600 K": 0.805}}, "dielectric_response": {"method": "Perturbation theory in r²SCAN+rVV10 by our DFT code, on a shifted 2×2×2 mesh, with the ions' part from the harmonic modes at Γ. One soft mode can dominate that part in a cell.", "known_error": "These weren't themselves checked against measurements. In 356 oxide cells both constants were a median 2% above those of a method in VASP, whose static constant erred by about 25% against measured oxides. That one was 1.6 to 1.8 times too high for five of nine films with much La or Zr, and only 0.4 to 0.6 of the four highest measured constants, those of Nb₂O₅, SrTa₂O₆, LaLuO₃ and a bismuth borate.", "electronic_dielectric_constant": 4.12, "static_dielectric_constant": 15.5, "mean_born_charges_e": {"Ga": 2.88, "O": -2.02, "W": 5.23, "Zn": 2.2}}, "run_times": ["r²SCAN+rVV10 relaxation, perturbation theory with a field and Allen–Feldman sums in our DFT code (100 atoms): 677 s on 16 vCPUs (AMD EPYC)."]}